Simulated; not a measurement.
{"formula": "Ni5Pt6Zn", "space_group": "Cmmm", "property": "plasma frequency and Fermi velocity", "method": {"name": "r²SCAN", "program": "The DFT code and BoltzTraP2 26.3.1", "known_error": "In our tests on 28 metals, its plasma frequencies missed the measured ones by 13% in the median and were mostly too high, most of all in the magnets Fe and FeSn, at 1.7 and 2.6 times the measured."}, "notes": ["BoltzTraP2 interpolated the bands from 4170 irreducible k-points. The sums over the Fermi surface are at 300 K, without spin–orbit coupling. The plasma frequency is Drude's, unscreened. All electrons are taken to have one mean free path λ, which isn't calculated. Correlations that make electrons heavier are left out.", "These are the figures of the magnetic order that is given, and can change much with that order.", "The remaining notes are on the crystal's structure and ground state.", "r²SCAN can give a metal moments that are too large, or that the real one lacks, and can choose the wrong order."], "structure": {"cell": {"a": 3.859, "b": 11.572, "c": 7.147}, "sites": [["Ni", "2a", 0, 0, 0], ["Ni", "4i", 0, 0.3327, 0], ["Ni", "4j", 0, 0.3316, 0.5], ["Pt", "4l", 0, 0.5, 0.2443], ["Pt", "8n", 0, 0.1676, 0.2487], ["Zn", "2d", 0, 0, 0.5]], "relaxed_in": "r²SCAN", "starting_structure": "a calculated one from the Alexandria database"}, "values": {"plasma_frequency_eV": 5.54, "rms_fermi_velocity_1e5_m_per_s": 4.43, "resistivity_times_mean_free_path_1e-16_ohm_m2": 9.32, "lowest_plasma_frequency_eV": 5.13, "highest_plasma_frequency_eV": 5.84, "resistivity_times_mean_free_path_along_best_axis_1e-16_ohm_m2": 8.24, "resistivity_times_mean_free_path_along_worst_axis_1e-16_ohm_m2": 10.8, "spin_polarisation_of_current_percent": 53}, "ground_state": {"method": "r²SCAN", "program": "dft", "energy_above_hull_meV_per_atom": 7, "magnetic_order": "ferromagnetic"}, "notes_on_the_results": {"notes": ["The plasma frequency is 5.84 eV along a, 5.63 along b and 5.13 along c, with a root mean square of 5.54.", "The resistivity times λ is 8.24 × 10⁻¹⁶ Ω m² along a, 9.23 along b and 10.8 along c, with a harmonic mean of 9.32.", "The mean plasma frequency is 4.85 eV for the majority spin and 2.68 eV for the minority spin, which add in squares. In these sums the two spins have 0.16 and 0.63 states per eV and atom, with root-mean-square velocities of 8.60 and 2.40 × 10⁵ m/s. With one relaxation time, the current's spin polarisation is 53%, in favour of the majority spin."]}, "run_times": {"this_property": ["r²SCAN single point with band energies, 24 runs (12 atoms, 540 k-points, spin-polarised): from 24 s (bands at 99 k-points) to 88 s (bands at 347 k-points) on 16 vCPUs, summing to 23 min.", "BoltzTraP2, band interpolation and Boltzmann transport, 4 runs (12 atoms): from 31 s (21 bands, 99 irreducible k-points) to 46 s (22 bands, 1,463 irreducible k-points) on 4 vCPUs (Intel Xeon), summing to 2.4 min.", "BoltzTraP2, band interpolation and Boltzmann transport (12 atoms, 22 bands, 4,170 irreducible k-points): 73 s on 32 vCPUs (AMD EPYC).", "Together these used 7.0 vCPU-hours."]}}